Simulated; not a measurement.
{"formula": "RbAuPuS3", "space_group": "Cmcm", "property": "relaxed structure and formation energy", "method": {"name": "r²SCAN+rVV10", "program": "dft", "known_error": "On compounds of Pa to Cm in our tests, with or without rVV10, it missed over 50 measured formation enthalpies by 0.07 to 0.08 eV per atom and 147 volumes by 2.2% on average."}, "notes": ["A learned potential took the relaxation's first steps, and DFT finished it. No distortion of lower symmetry was looked for, except any that an order of spins or orbitals brings, so the crystal may be unstable against one.", "The values with spin–orbit coupling rest on a further run, with no atom moved and the spins started along c. All the others leave it out. With Pa to Cm we haven't tested the coupling's effect on the formation energy against measurement, and it can differ much between functionals and between programs.", "The hull is built from a list of measured and predicted phases of these elements, in the same method. Most of those were relaxed by a learned potential and then loosely by DFT, which in a few left the potential's cell as it was.", "In our tests the cohesive energies of 22 transition metals missed by 0.4 eV per atom on average, and a compound carries its elements' errors in proportion.", "In our tests the cohesive energies of Th to Cm missed by up to 1 eV per atom.", "The density takes Pu's mass number as 244.", "A label such as S1 counts that element's sites, in the structure's order.", "The formation energy is relative to bcc Rb, fcc Au, distorted δ-Pu (not its usual form, antiferromagnetic in r²SCAN+rVV10, unlike the real metal) and orthorhombic S₈.", "Our list of phases has no other structure of this formula, so none was compared.", "A partly filled 5f shell has several states in r²SCAN, and a calculation can end in one that is up to 0.1 eV per atom above the lowest, with another gap and another ranking of the magnetic orders.", "The moments on plutonium are the spins alone, without the orbital moment, which opposes the spin and is usually as large or larger. The real moments on plutonium, and their order, may be quite different, or they may vanish. With five 5f electrons plutonium's real moment is about 1 μB at most, and with six it is zero, so a larger spin here doesn't mean a larger real moment.", "Plutonium has no stable isotope, so this crystal is radioactive.", "r²SCAN+rVV10 can choose the wrong magnetic order, or give one to a crystal that really has none."], "caution": "Some of these results are doubtful; see the notes after them.", "values": {"formation_energy_eV_per_atom": -1.369, "energy_above_hull_meV_per_atom": 0, "cohesive_energy_eV_per_atom": 4.3, "band_gap_eV": 0.27, "gap_is_direct": false, "least_direct_gap_eV": 0.6, "density_g_per_cm3": 6.77, "volume_Å3_per_atom": 25.45, "magnetic_order": "antiferromagnetic", "kind_of_order_is_decided_in_this_method": false, "net_moment_μB_per_formula_unit": 0.0, "formation_energy_with_spin_orbit_eV_per_atom": -1.374, "band_gap_with_spin_orbit_eV": 0.24, "dimensions_of_bonding": 3, "is_polar": false, "nearest_neighbours_Å": {"Au–S": 2.39, "Pu–S": 2.71, "Rb–S": 3.32}, "neighbours": {"Rb": "8 S (2 at 3.32, 2 at 3.39 and 4 at 3.63 Å) and 2 Au at 3.55 Å", "Au": "4 S (2 at 2.39 and 2 at 2.65 Å) [AuS₄, with angles of 101, 104 and 136°]", "Pu": "6 S (2 at 2.71 and 4 at 2.73 Å) [PuS₆ octahedron, angles 83 to 97°]", "S1": "2 Au at 2.65 Å, 2 Pu at 2.71 Å and 2 Rb at 3.32 Å", "S2": "1 Au at 2.39 Å, 2 Pu at 2.73 Å and 3 Rb (1 at 3.39 and 2 at 3.63 Å)"}, "shortest_distances_of_other_pairs_Å": {"Au–Pu": 3.41}, "lowest_mixture_of_other_formulas": [{"formula": "RbPu2S6", "space_group": "Immm", "share_of_atoms": 0.462, "formation_energy_eV_per_atom": -1.566, "structure_is_by_analogy": true}, {"formula": "RbPuS2", "space_group": "R-3m", "share_of_atoms": 0.256, "formation_energy_eV_per_atom": -1.953, "structure_is_by_analogy": true}, {"formula": "Rb4Au6S5", "space_group": "P-62c", "share_of_atoms": 0.192, "formation_energy_eV_per_atom": -0.715, "structure_is_from": "the Materials Project"}, {"formula": "Au", "share_of_atoms": 0.09}], "energy_above_that_mixture_meV_per_atom": -8}, "structure": {"cell": {"a": 4.09, "b": 14.435, "c": 10.345}, "sites": [["Rb", "4c", 0, 0.2622, 0.25], ["Au", "4c", 0, 0.5609, 0.25], ["Pu", "4a", 0, 0, 0], ["S", "4c", 0, 0.9438, 0.25], ["S", "8f", 0, 0.3775, 0.536]], "relaxed_in": "r²SCAN+rVV10", "before_relaxation": {"source": "a calculated one from the Alexandria database", "space_group": "Cmcm", "cell": {"a": 4.115, "b": 14.983, "c": 10.339}, "sites": [["Rb", "4c", 0, 0.2638, 0.25], ["Au", "4c", 0, 0.5608, 0.25], ["Pu", "4a", 0, 0, 0], ["S", "4c", 0, 0.9464, 0.25], ["S", "8f", 0, 0.3818, 0.5334]]}}, "notes_on_the_results": {"notes": ["Through its 4 S, Au shares edges with 4 Pu, and corners with 2 Au (Au–S–Au 101°). Through its 6 S, Pu shares edges with 4 Au and 2 Pu, and corners with 2 Pu (Pu–S–Pu 145°). That count leaves out Rb.", "The magnetic order is undecided, since the lowest states are too close to rank with confidence.", "Its gap is called direct or indirect in the zone of the magnetic cell, which is twice as large as the crystal's primitive cell and folds its bands. r²SCAN puts the filled 5f levels of plutonium too high and the empty ones too low, so the real gap may be much wider than r²SCAN's.", "Spin–orbit coupling changes the gap by at most a third, and on average narrows the direct gaps by under a third of the least one, so the bands are taken not to be inverted by it."]}, "run_times": {"relaxation_and_ground_state": ["The learned potential PET-OMat, first guess at the structure, which DFT may not use (12 atoms): 11 s on 4 vCPUs (AMD EPYC).", "r²SCAN+rVV10 single point, 4 runs (12 atoms, 48 k-points, spin-polarised): from 67 s (light settings) to 2.4 min on 4 vCPUs (Intel Xeon), summing to 6.5 min.", "r²SCAN+rVV10 single point, 12 runs (spin-polarised): from 22 s (24 atoms, 24 k-points, light settings) to 2.6 min (48 atoms, 36 k-points, light settings) on 16 vCPUs, summing to 11 min.", "r²SCAN+rVV10 relaxation (12 atoms, 81 k-points, spin-polarised, 7 steps): 2.4 min on 16 vCPUs (Intel Xeon).", "r²SCAN+rVV10 single point with band energies, 3 runs (24 atoms, spin-polarised): from 1.7 min (20 k-points, bands at 12 k-points) to 3.2 min (72 k-points, bands at 64 k-points) on 16 vCPUs (Intel Xeon), summing to 6.9 min.", "r²SCAN+rVV10+SOC single point with band energies, 2 runs (24 atoms, 20 k-points): 13 min (bands at 12 k-points) and 31 min (with a search for the band edges over many further k-points) on 16 vCPUs.", "Together these used 18 vCPU-hours."]}}